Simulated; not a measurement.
{"formula": "Ac2NI2Cl", "space_group": "Ibam", "property": "band gap", "method": {"name": "HSE06, without phonons or spin–orbit coupling, but for the values that name the coupling", "program": "dft", "known_error": "In our tests on 150 semiconductors to which it gave 1 to 4 eV, HSE06 missed the measured gap by 0.3 eV on average, and was up to about 1 eV too narrow in ionic ones."}, "notes": ["The change that spin–orbit coupling makes to the gap is from HSE06 made self-consistent with it.", "In our tests on 16 gaps under 4 eV, HSE06 with the coupling was 0.2 eV narrower than measured on average, and it can be 1 eV narrower in an ionic crystal."], "structure": {"cell": {"a": 6.93, "b": 16.162, "c": 6.505}, "sites": [["Ac", "8j", 0.183, 0.0842, 0], ["N", "4a", 0, 0, 0.25], ["I", "8j", 0.2549, 0.8163, 0], ["Cl", "4b", 0.5, 0, 0.25]], "relaxed_in": "r²SCAN+rVV10", "starting_structure": "a calculated one from the Alexandria database"}, "values": {"band_gap_eV": 3.61, "gap_type": "direct", "valence_top_at": "Γ", "conduction_bottom_at": "Γ", "least_direct_gap_eV": 3.61, "band_gap_with_spin_orbit_eV": 3.42, "least_direct_gap_with_spin_orbit_eV": 3.42}, "ground_state": {"method": "r²SCAN+rVV10", "program": "dft", "energy_above_hull_meV_per_atom": 0, "band_gap_eV": 3.04, "band_gap_with_spin_orbit_eV": 2.9, "magnetic_order": "none"}, "run_times": {"this_property": ["HSE06 single point with band energies (12 atoms, 16 k-points, bands at 4 k-points): 23 s on 32 vCPUs (Intel Xeon).", "HSE06 single point (12 atoms, 9 k-points): 17 s on 16 vCPUs (Intel Xeon).", "HSE06+SOC single point (12 atoms, 9 k-points): 4.9 min on 32 vCPUs (Intel Xeon).", "Together these used 2.9 vCPU-hours."]}}